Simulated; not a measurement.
{"formula": "SrBe2N2", "space_group": "I4/mcm", "property": "point defect", "of": {"defect": "interstitial N"}, "method": {"name": "HSE06 supercell at one k-point, with the atoms held where r²SCAN left them after a search in PBEsol, and corrected for its size", "program": "VASP 6.6.1, with our DFT code for the band gap and the permittivities, and pydefect 0.10.1 for the correction"}, "notes": ["Charges from +1 to −3 were calculated, in a supercell of 80 atoms whose images lie 10.9 Å apart. There, at one mean-value k-point, away from Γ, VASP relaxed 18 defect structures with PBEsol, and then, with r²SCAN, the best at each charge that the defect held. A relaxation stops, often at its first step in the second functional, once it is predicted to gain under 4 meV more in the first or 8 meV in the second, and that gain is counted. One that runs out of steps may have up to 50 meV left. The size correction (after Kumagai and Oba) uses a static permittivity of 10.3 to 15.2 by axis.", "Each charge's spin was chosen at a k-point that splits degenerate levels, and in PBEsol unless another came close there, so a higher one may be the true one. Only its likeliest places were calculated, so a lower one may have been missed. Only the nearest neighbours are listed, so longer bonds may be left out.", "The remaining notes are on the crystal's structure and ground state.", "The gap in r²SCAN is typically 20 to 30% too narrow, by our tests."], "caution": "Some of these results are doubtful; see the notes after them.", "values": {"host_band_gap_eV": 3.06, "stable_charges": null, "transition_levels": [{"charges": "+1/0", "above_valence_band_eV": 0.68, "below_conduction_band_eV": 2.39}, {"charges": "0/-1", "above_valence_band_eV": 1.46, "below_conduction_band_eV": 1.61}]}, "structure": {"cell": {"a": 5.598, "c": 7.564}, "sites": [["Sr", "4a", 0, 0, 0.25], ["Be", "8h", 0.127, 0.627, 0], ["N", "8h", 0.3321, 0.8321, 0]], "relaxed_in": "r²SCAN", "starting_structure": "a measured one from the Crystallography Open Database"}, "ground_state": {"method": "r²SCAN", "program": "our DFT code", "energy_above_hull_meV_per_atom": 0, "magnetic_order": "none"}, "notes_on_the_results": {"notes": ["VASP then ran HSE06 on five of the defect's structures and on the perfect cell, with the atoms held. Those are the states that were stable in r²SCAN or might become so, and the hybrid hasn't tested any other charge. The valence-band top is the perfect cell's highest level, moved by r²SCAN's step from its k-point to the true top, and the gap of 3.1 eV is HSE06's by our DFT code.", "The study in r²SCAN has these doubts. A separate search, for the crystal's doping limits, found this defect lower, with a formation energy at the valence-band top of 2.15 eV at a charge of +3. So which charges are stable isn't settled, nor is any level or energy that this undercuts. The hybrid ran only on its structures, so a level beside a charge of +3 isn't settled here either.", "As the Fermi level rises through the gap, the defect's charge seems to go from +1 to 0, then −1. (+1/0) lies 0.68 eV above the valence-band top and 2.39 eV below the conduction-band bottom. (0/−1) lies 1.46 eV above the valence-band top and 1.61 eV below the conduction-band bottom.", "Counting from the valence-band top, the study from r²SCAN's energies, in the same gap, has (+1/0) at 0.84 eV; (0/−1) at 1.54 eV.", "At a charge of −1, it has 1 N at 1.57 Å and 3 Be at 1.75 Å, and one N atom has moved 0.8 Å away from it. At a charge of 0, with one unpaired electron and 82% of the atoms' spin on two N, it has 1 N at 1.41 Å, and one N atom has moved 0.7 Å away from it. At a charge of +1, with two unpaired electrons and 77% of the atoms' spin on two N, it has 1 N at 1.32 Å.", "At a charge of +1, HSE06 leaves a force of 1.2 eV/Å, net of any in the perfect cell, on an atom, so that state might gain up to some tenths of an eV by relaxing.", "HSE06 often makes so wide a gap too narrow, by a few tenths of an eV or, in the widest, by over 2 eV, so levels may lie further from one edge or both than is given, and one just inside the true gap may be missed."], "on_the_method": {"known_error": "This sort of defect wasn't checked systematically, but donors' levels deeper than 0.1 eV were 0.3 eV from measured ones on average, and anion vacancies' 0.5 eV."}}, "run_times": {"this_property": ["Our DFT code, r²SCAN single point (10 atoms, 75 k-points): 5 s on 4 vCPUs (Intel Xeon 6975P-C).", "Our DFT code, HSE06 single point with band energies (10 atoms, 75 k-points, bands at 6 k-points): 44 s on 16 vCPUs (AMD EPYC).", "Our DFT code, r²SCAN single point with band energies (10 atoms, 6×6×6 k-mesh, bands at 4 k-points): 7 s on 4 vCPUs (Intel Xeon 6975P-C).", "Our DFT code, r²SCAN DFPT Γ-point phonons, permittivity and Born charges with their ground state (10 atoms, 5×5×5 k-mesh, further k-points of its own for the field's response): 14 s on 16 vCPUs (AMD EPYC).", "pydefect, finite-size charge corrections, 24 runs: 2 to 4 s each on 4 vCPUs, summing to 51 s.", "Its runs, timed or not, include those on the perfect crystal, and the semilocal search for the defect's structures."]}}